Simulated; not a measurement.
{"formula": "Ba4PtTi2O10", "space_group": "Cmce", "property": "large polarons", "method": {"name": "r²SCAN, by Fröhlich's model and Feynman's solution of it, from the band masses, the Born charges and the vibrations at Γ", "program": "dft", "known_error": "In our tests on six simple semiconductors and halides, the electrons' coupling lay within 20% of the value that follows from measurements in five (listed by Devreese, arXiv:cond-mat/0004497) and was half of it in CuCl (whose measured phonon we took from memory), and holes, edges of d or f bands and compounds of Pb, Bi or Po weren't tested."}, "notes": ["Spin–orbit coupling is left out. Where an edge is made of the levels of Pt, other than s levels, it can change that carrier's mass severalfold, and the other values change with the mass.", "Masses are in electron masses, at the polar phonons' energy from each band edge, and α is the Fröhlich coupling. The model leaves out short-range forces, which can trap a carrier whatever its α.", "Here k is in the reciprocal vectors of the cell that is given.", "The remaining notes are on the crystal's structure and ground state.", "In our tests on compounds of Rh, Ir, Pd, Pt or Au with oxygen or a halogen, the gap in r²SCAN was typically 30 to 50% narrower than HSE06's, which may itself be too wide.", "With spin–orbit coupling a gap in r²SCAN is usually too narrow, so it needn't be nearer the real one than the gap without."], "caution": "Some of these results are doubtful; see the notes after them.", "values": {"electron_frohlich_coupling": 5.05, "electron_polaron_binding_meV": 270, "electron_polaron_mass_m_e": null, "hole_frohlich_coupling": null, "hole_polaron_binding_meV": null, "hole_polaron_mass_m_e": null, "mean_longitudinal_polar_phonon_meV": 50}, "structure": {"cell": {"a": 5.786, "b": 13.403, "c": 13.134}, "sites": [["Ba", "8f", 0, 0.0306, 0.3593], ["Ba", "8f", 0, 0.2346, 0.1049], ["Pt", "4a", 0, 0, 0], ["Ti", "8f", 0, 0.1368, 0.8444], ["O", "8e", 0.25, 0.3767, 0.25], ["O", "8f", 0, 0.0352, 0.151], ["O", "8f", 0, 0.2302, 0.351], ["O", "16g", 0.2251, 0.1095, 0.9615]], "relaxed_in": "r²SCAN", "starting_structure": "a calculated one from the Materials Project"}, "ground_state": {"method": "r²SCAN", "program": "dft", "energy_above_hull_meV_per_atom": 0, "magnetic_order": "none"}, "notes_on_the_results": {"notes": ["ε∞ is 4.60 and ε₀ is 25.1, and 1/ε∞ − 1/ε₀, as a mean over directions, is 0.176. The longitudinal polar modes that screen most lie between 19 and 99 meV. One mean stands for them only roughly.", "Electrons, at Γ: the conductivity mass is 1.9, and α uses ⟨√m⟩² = 2.7. Summed over the polar modes, α is 5.05, and with a mean phonon of 49 meV the length √(ħ/2mω) is 5.3 Å. The polaron is bound by 270 meV, and its mass is 47. With the band's anisotropy, the coupling is taken to add to the polaron's mass as α = 7.68 would in a round band. By direction and band, the masses run from about 0.87 to 28 or more, so one mass stands for them only roughly. The polaron's mass counts as no value, since at so strong a coupling it rises steeply with any error in α, and the carrier may trap itself.", "Holes, at the zone-boundary point k = (0, 1, 0): the conductivity mass is 2.5, and α uses ⟨√m⟩² = 3.5. Summed over the polar modes, α is 5.80, and with a mean phonon of 49 meV the length √(ħ/2mω) is 4.7 Å. The polaron is bound by 319 meV, and its mass is 31. With the band's anisotropy, the coupling is taken to add to the polaron's mass as α = 6.78 would in a round band. By direction and band, the masses run from about 1.4 to 9.6 or more, so one mass stands for them only roughly. The polaron's binding and mass are unsure, since so strongly coupled a carrier may well trap itself and hop, which a large polaron's model doesn't describe. None of these numbers for the holes counts as a value, since in r²SCAN another valley at Γ, or a flat stretch of the band, lies within 0.05 eV of their edge, and the model leaves that out.", "The remaining notes are on the crystal's structure and ground state.", "The ground state's band edges weren't searched for again with spin–orbit coupling, so its gap with that may be too wide."]}, "run_times": {"this_property": ["r²SCAN DFPT Γ-point phonons, permittivity and Born charges with their ground state (34 atoms, 30 k-points, further k-points of its own for the field's response): 3.3 min on 16 vCPUs (AMD EPYC).", "r²SCAN single point with band energies, 3 runs (34 atoms, 16 k-points): from 10 s (bands at 14 k-points) to 29 s (bands at 56 k-points) on 16 vCPUs (AMD EPYC), summing to 63 s.", "r²SCAN single point with band energies, 3 runs (34 atoms, 16 k-points): from 26 s to 30 s (both of those: bands at 4 k-points) on 4 vCPUs (AMD EPYC), summing to 84 s.", "Together these used 75 vCPU-minutes."]}}